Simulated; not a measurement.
{"formula": "RuIrPd2", "space_group": "R3m", "property": "orbital make-up of the electronic states", "method": {"name": "r²SCAN, with Löwdin's projections of the states", "program": "our DFT code", "known_error": "In our tests on 61 crystals, our DFT code and VASP agreed within 0.05 eV on a centre and 1 point on a share nine times in ten, but another choice of orbitals often changes a share by 10 to 60% of itself, and typically moves a centre by 0.1 eV, or by 0.3 for an early metal's d and 0.7 for a metal's p."}, "notes": ["Our DFT code projects the states on free atoms' orbitals, made orthogonal by Löwdin's method, and our own script averages over energy, so counts and shares are approximate.", "A shell's centre is the mean energy of the middle 80% of its filled states, over all its element's atoms, and its marks are the means around their 10% and 90% points. Its count includes its share of the bonds, so a formally empty shell has one too.", "Energies are from the Fermi level, and states are counted down to −12 eV. A shell may have gaps between its marks, so its centre is a mean and needn't be a level. Weight in a distant band can pull a mark far out, and the centre too.", "Densities of states are of both spins, and are converged to about 5%, except beside narrow peaks and in dips. Those at the Fermi level are averaged over about 0.1 eV, so beside a steep edge they take in its tail.", "The rest of the states lies in shells that aren't named, such as most elements' outer s, or in no orbital, as between the atoms. Most metals' empty p shells aren't projected on, so their neighbours' counts and shares take in part of that weight.", "These states are calculated without spin–orbit coupling, which would split Ir 5d."], "values": {"filled_shells": {"Ru 4d": {"electrons_per_atom": 7.1, "centre_eV": -3.31, "lower_mark_eV": -6.0, "upper_mark_eV": -0.7}, "Ir 5d": {"electrons_per_atom": 7.8, "centre_eV": -3.97, "lower_mark_eV": -6.5, "upper_mark_eV": -1.0}, "Pd 4d": {"electrons_per_atom": 9.3, "centre_eV": -2.9, "lower_mark_eV": -5.1, "upper_mark_eV": -0.7}}, "states_at_the_fermi_level_per_eV_per_atom": 1.19, "mean_states_per_eV_per_atom_in_ranges_from_the_fermi_level": {"−1.5 to 0 eV": 1.14, "−0.3 to 0 eV": 1.27, "0 to 0.3 eV": 1.06, "0 to 1.5 eV": 0.92}, "shares_at_the_fermi_level_percent": {"Pd 4d": 36, "Ru 4d": 33, "Ir 5d": 24, "the rest": 7}, "states_at_the_fermi_level_per_eV_per_atom_of_its_element": {"Ru 4d": 1.55, "Ir 5d": 1.12, "Pd 4d": 0.86}}, "structure": {"cell": {"a": 2.742, "c": 26.502}, "sites": [["Ru", "3a", 0, 0, 0], ["Ir", "3a", 0, 0, 0.2556], ["Pd", "3a", 0, 0, 0.4165], ["Pd", "3a", 0, 0, 0.8368]], "relaxed_in": "r²SCAN", "starting_structure": "a calculated one from the Alexandria database"}, "ground_state": {"method": "r²SCAN", "program": "our DFT code", "energy_above_hull_meV_per_atom": 80, "magnetic_order": "none"}, "notes_on_the_results": {"notes": ["Within 1.5 eV of the Fermi level the density of states, per eV and atom and averaged over about 0.1 eV, is highest (1.48) at −0.30 eV. Within 1.5 eV of the Fermi level it is lowest (0.30) at the upper end of that range."]}, "run_times": {"this_property": ["Our DFT code, r²SCAN single point with density of states (4 atoms, 15×15×15 k-mesh, 28×28×28 k-mesh for the density of states): 37 s on 16 vCPUs (AMD EPYC)."]}}